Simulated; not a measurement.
{"formula": "C2H6KO6P", "space_group": "P2_1/c", "property": "relaxed structure and formation energy", "method": {"name": "r²SCAN+rVV10", "program": "dft", "known_error": "On molecular and organic crystals with hydrogen in our tests, none with a Hubbard U, it put 14 formation energies 0.1 eV per atom below their measured enthalpies, and made volumes 5% too small, on average. Its competing phases and elements may have used any of our builds. Put on one zero, their energies agreed within 0.13 meV per atom in nine of ten, but about one magnetic run in fifty ended in another state."}, "notes": ["The hull is built from a list of measured and predicted phases of these elements, in the same method. Most of those were relaxed by a learned potential and then loosely by DFT, which in a few left the potential's cell as it was.", "The formation energy leaves out zero-point energy, which matters with so much hydrogen.", "An organic compound can lie far above the hull and still keep, since its bonds change only over high barriers.", "The groups are judged by their atoms' distances, and leave out bonds to metals.", "A label such as H1 counts that element's sites, in the structure's order.", "The formation energy is relative to bcc K, H₂ molecules, graphite, black P (measured enthalpies usually start from red P or else from white P, which lies higher) and O₂ molecules.", "The gap in r²SCAN+rVV10 is typically 20 to 30% too narrow, by our tests."], "caution": "Some of these results are doubtful; see the notes after them.", "values": {"formation_energy_eV_per_atom": -1.301, "energy_above_hull_meV_per_atom": 98, "cohesive_energy_eV_per_atom": 4.49, "band_gap_eV": 5.68, "gap_is_direct": false, "least_direct_gap_eV": 5.72, "density_g_per_cm3": 1.99, "volume_Å3_per_atom": 10.21, "magnetic_order": "none", "covalent_groups_of_non_metals_per_formula_unit": {"C2H4O5P": 1, "H2O": 1}, "dimensions_of_bonding": 3, "is_polar": false, "nearest_neighbours_Å": {"H–O": 0.98, "H–C": 1.09, "C–O": 1.22, "P–O": 1.5, "K–O": 2.63}, "neighbours": {"K": "8 O at 2.63 to 3.13 Å [1 more O at 3.41 Å]", "H1, H3, H4 and H6": "1 O at 0.98 to 1.03 Å, facing 1 O at 1.51 to 1.75 Å (O–H···O 161 to 174°)", "H2 and H5": "1 C at 1.09 Å", "C1": "2 H at 1.09 Å (110° apart), 1 C at 1.50 Å and 1 P at 1.83 Å (C–C–P 110°)", "C2": "2 O at 1.22 and 1.32 Å (123° apart) and 1 C at 1.50 Å", "P": "3 O (1 at 1.50, 1 at 1.52 and 1 at 1.59 Å) and 1 C at 1.83 Å", "O1": "1 H at 1.02 Å, 1 P at 1.59 Å and 2 K at 2.90 and 3.13 Å", "O2": "1 C at 1.22 Å and 2 K at 2.63 and 2.65 Å", "O3": "2 H at 0.98 Å (107° apart) and 1 K at 2.94 Å", "O4": "1 P at 1.50 Å and 1 K at 2.68 Å", "O5": "1 H at 1.51 Å (bonded to another atom), 1 P at 1.52 Å and 1 K at 3.08 Å", "O6": "1 H at 1.03 Å, 1 C at 1.32 Å and 1 K at 2.65 Å"}, "shortest_distances_of_other_pairs_Å": {"K–C": 3.43}, "lowest_mixture_of_other_formulas": [{"formula": "KH2PO4", "space_group": "Fdd2", "share_of_atoms": 0.5, "formation_energy_eV_per_atom": -1.998, "structure_is_from": "the Materials Project"}, {"formula": "H2O", "space_group": "R-3", "share_of_atoms": 0.375, "formation_energy_eV_per_atom": -1.067, "structure_is_from": "the Materials Project"}, {"formula": "C", "share_of_atoms": 0.125}], "energy_above_that_mixture_meV_per_atom": 98}, "structure": {"cell": {"a": 6.935, "b": 5.958, "c": 15.98, "beta": 98.28}, "sites": [["K", "4e", 0.1695, 0.1168, 0.3289], ["H", "4e", 0.0171, 0.2061, 0.1212], ["H", "4e", 0.1516, 0.732, 0.0521], ["H", "4e", 0.2005, 0.0359, 0.9436], ["H", "4e", 0.304, 0.6471, 0.3937], ["H", "4e", 0.4108, 0.7261, 0.0546], ["H", "4e", 0.4964, 0.7266, 0.7788], ["C", "4e", 0.2892, 0.6716, 0.0864], ["C", "4e", 0.3128, 0.7507, 0.1761], ["P", "4e", 0.288, 0.1352, 0.5836], ["O", "4e", 0.1339, 0.1981, 0.6443], ["O", "4e", 0.1751, 0.6971, 0.7119], ["O", "4e", 0.1784, 0.575, 0.3976], ["O", "4e", 0.2255, 0.213, 0.4948], ["O", "4e", 0.4874, 0.2104, 0.6264], ["O", "4e", 0.4938, 0.7489, 0.2147]], "relaxed_in": "r²SCAN+rVV10", "before_relaxation": {"source": "a measured one from the Crystallography Open Database", "space_group": "P2_1/c", "cell": {"a": 6.99, "b": 6.266, "c": 15.932, "beta": 98.41}, "sites": [["K", "4e", 0.1722, 0.1026, 0.3258], ["H", "4e", 0.0375, 0.2232, 0.1269], ["H", "4e", 0.1729, 0.6923, 0.0563], ["H", "4e", 0.2006, 0.0231, 0.933], ["H", "4e", 0.305, 0.6201, 0.3969], ["H", "4e", 0.3874, 0.6993, 0.0565], ["H", "4e", 0.4958, 0.7497, 0.7764], ["C", "4e", 0.2872, 0.6465, 0.0864], ["C", "4e", 0.3099, 0.7285, 0.1759], ["P", "4e", 0.2882, 0.1423, 0.5828], ["O", "4e", 0.1323, 0.2049, 0.6411], ["O", "4e", 0.1749, 0.7131, 0.7101], ["O", "4e", 0.1805, 0.5687, 0.4002], ["O", "4e", 0.2305, 0.2109, 0.4929], ["O", "4e", 0.4841, 0.2146, 0.6262], ["O", "4e", 0.4882, 0.7248, 0.2153]]}}, "measured": ["Measured at 297 K: a = 6.990 Å, b = 6.266 Å, c = 15.932 Å and β = 98.41° (Lis, Acta Crystallographica C, 1997; COD 2005881). The relaxed volume is 5.3% smaller. In the measured cell, the relaxed fractional coordinates put every atom but H within 0.16 Å of its measured place, and every H within 0.30 Å. A measured place of H is often rough, above all where it was found with X-rays, which hardly see H and put it too near the atom that it is bonded to."], "notes_on_the_results": {"notes": ["DFT reaches this structure both by itself and after a learned potential has taken the relaxation's first steps. No distortion of lower symmetry was looked for, except any that an order of spins or orbitals brings, so the crystal may be unstable against one.", "Its volume ends 5% smaller than in the measured structure from which it began.", "No other structure of this formula was found to lie lower.", "No moments survive from a start with parallel spins.", "The band gap is indirect, from a point near k = (0.09, 0, −0.48) to a point near k = (0, 0.4, 0). The least direct gap lies at a point near k = (0, 0.28, 0). Here k is in the reciprocal axes of the conventional cell."]}, "run_times": {"relaxation_and_ground_state": ["The learned potential PET-MAD, first guess at the structure, which DFT may not use (64 atoms): 28 s on 4 vCPUs (AMD EPYC).", "r²SCAN+rVV10 single point, 3 runs (64 atoms): from 15 s to 21 s (both of those: 18 k-points, spin-polarised) on 16 vCPUs (AMD EPYC), summing to 55 s.", "r²SCAN+rVV10 relaxation, 2 runs (64 atoms): 27 s (12 k-points, 11 steps) and 42 s (18 k-points, 15 steps) on 16 vCPUs (AMD EPYC).", "r²SCAN+rVV10 single point with band energies, 3 runs (64 atoms, 18 k-points): from 13 s (bands at 8 k-points) to 22 s (bands at 41 k-points) on 16 vCPUs (AMD EPYC), summing to 50 s.", "Together these used 48 vCPU-minutes."]}}